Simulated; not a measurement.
{"formula": "Ni3C", "space_group": "R-3c", "property": "electric field gradients and quadrupole couplings", "method": {"name": "r²SCAN", "program": "our DFT code", "known_error": "In our tests on 74 crystals, 83 quadrupole couplings of various elements lay typically 10% from the measured ones, and within 25% four times in five, though small ones can be far off."}, "notes": ["The gradients are for atoms at rest. Vzz is the tensor's principal value of largest size. A coupling is the size of eQVzz/h, for the isotope's tabulated quadrupole moment Q (Stone, IAEA, INDC(NDS)-0833, 2021).", "The gradient at Ni is less sure than the known error says. In our repeats of gradients over 0.3 × 10²¹ V/m² that passed our other checks, our DFT code's and VASP's sizes differed by over a quarter at 17 of 48 sites of Ni and 12 of 44 of Ir, against 4% of all others."], "caution": "Some of these results are doubtful; see the notes after them.", "values": {"sites": {"Ni": {"Vzz_1e21_V_per_m2": 4.05, "asymmetry": 0.57, "Vzz_axis": "at 25° to its shortest bond (to C)", "isotope": "61Ni", "quadrupole_coupling_size_MHz": 15.8, "highest_NQR_line_MHz": 8.34}, "C": {"Vzz_1e21_V_per_m2": 0.12, "asymmetry": 0.0}}}, "structure": {"cell": {"a": 4.551, "c": 12.817}, "sites": [["Ni", "18e", 0.3273, 0, 0.25], ["C", "6b", 0, 0, 0]], "relaxed_in": "r²SCAN", "starting_structure": "a calculated one from the Materials Project"}, "ground_state": {"method": "r²SCAN", "program": "our DFT code", "energy_above_hull_meV_per_atom": 76, "magnetic_order": "none"}, "notes_on_the_results": {"notes": ["By Löwdin's projections, Ni's d orbitals hold 8.80 electrons, and dxy + dx²−y² − (dxz + dyz)/2 − dz² is +0.33, with z along the axis of Vzz. These counts move charge from anions to cations, so they compare only between sites with like neighbours, and to about 0.03 electron. A positive imbalance makes Vzz more positive, but uneven p orbitals, which aren't counted, often outweigh it.", "At C, a coarser mesh of k-points may change the gradient by up to a quarter, or by 0.04 × 10²¹ V/m² where it is small."]}, "run_times": {"this_property": ["Our DFT code, r²SCAN single point with electric field gradients (8 atoms, 18×18×18 k-mesh): 9 s on 16 vCPUs (AMD EPYC).", "Our DFT code, r²SCAN single point with electric field gradients (8 atoms, 14×14×14 k-mesh): 18 s on 4 vCPUs (AMD EPYC).", "Our DFT code, r²SCAN single point (8 atoms, 11×11×11 k-mesh): 22 s on 4 vCPUs (Intel Xeon).", "Together these used 5.1 vCPU-minutes."]}}